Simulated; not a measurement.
{"formula": "Mg2GaAl", "space_group": "P4/mmm", "property": "electric field gradients and quadrupole couplings", "method": {"name": "r²SCAN", "program": "dft", "known_error": "In our tests on 74 crystals, 83 quadrupole couplings of various elements lay typically 10% from the measured ones, and within 25% four times in five, though small ones can be far off."}, "notes": ["The gradients are for atoms at rest. Vzz is the tensor's principal value of largest size. A coupling is the size of eQVzz/h, for the isotope's tabulated quadrupole moment Q (Stone, IAEA, INDC(NDS)-0833, 2021)."], "caution": "Some of these results are doubtful; see the notes after them.", "values": {"sites": {"Mg": {"Vzz_1e21_V_per_m2": 0.19, "asymmetry": 0.82, "isotope": "25Mg", "quadrupole_coupling_size_MHz": 0.927, "highest_NQR_line_MHz": 0.252}, "Ga": {"Vzz_1e21_V_per_m2": -1.7, "asymmetry": 0.0, "isotope": "69Ga", "quadrupole_coupling_size_MHz": 7.03, "highest_NQR_line_MHz": 3.51}, "Al": {"Vzz_1e21_V_per_m2": -1.06, "asymmetry": 0.0, "Vzz_axis": "along c", "isotope": "27Al", "quadrupole_coupling_size_MHz": 3.76, "highest_NQR_line_MHz": 1.13}}}, "structure": {"cell": {"a": 4.218, "c": 4.172}, "sites": [["Mg", "2e", 0, 0.5, 0.5], ["Ga", "1a", 0, 0, 0], ["Al", "1c", 0.5, 0.5, 0]], "relaxed_in": "r²SCAN", "starting_structure": "a calculated one from the Alexandria database"}, "ground_state": {"method": "r²SCAN", "program": "dft", "energy_above_hull_meV_per_atom": 59, "magnetic_order": "none"}, "notes_on_the_results": {"notes": ["By Löwdin's projections, Al's p orbital along the axis of Vzz holds 1.13 electrons, and the two across it 0.81 each on average. These counts move charge from anions to cations, so they compare only between sites with like neighbours, and to about 0.03 electron. In our tests such counts followed large changes of a gradient, but not always those of about 10%.", "At Mg and Ga, a coarser mesh of k-points may change the gradient by up to a quarter, or by 0.04 × 10²¹ V/m² where it is small.", "Where the asymmetry is near 1, Vzz's sign and axis say little."]}, "run_times": {"this_property": ["r²SCAN single point with electric field gradients (4 atoms, 13,600 k-points): 7 s on 16 vCPUs (AMD EPYC).", "r²SCAN single point with electric field gradients (4 atoms, 5,096 k-points): 17 s on 4 vCPUs (Intel Xeon).", "r²SCAN single point (4 atoms, 2,662 k-points): 11 s on 4 vCPUs (Intel Xeon).", "Together these used 3.7 vCPU-minutes."]}}